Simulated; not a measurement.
{"formula": "Li4Al3Ge3O12Br", "space_group": "P-43n", "property": "large polarons", "method": {"name": "r²SCAN, by Fröhlich's model and Feynman's solution of it, from the band masses, the Born charges and the vibrations at Γ", "program": "dft", "known_error": "In our tests on six simple semiconductors and halides, the electrons' coupling lay within 20% of the value that follows from measurements in five (listed by Devreese, arXiv:cond-mat/0004497) and was half of it in CuCl (whose measured phonon we took from memory), and holes, edges of d or f bands and compounds of Pb, Bi or Po weren't tested."}, "notes": ["Spin–orbit coupling is left out. Where an edge is made of the levels of Br, other than s levels, it can change that carrier's mass severalfold, and the other values change with the mass.", "Masses are in electron masses, at the polar phonons' energy from each band edge, and α is the Fröhlich coupling. The model leaves out short-range forces, which can trap a carrier whatever its α.", "The remaining notes are on the crystal's structure and ground state.", "The gap in r²SCAN is typically 20 to 30% too narrow, by our tests."], "values": {"electron_frohlich_coupling": 2.14, "electron_polaron_binding_meV": 147, "electron_polaron_mass_m_e": 0.76, "hole_frohlich_coupling": 14.5, "hole_polaron_binding_meV": null, "hole_polaron_mass_m_e": null, "mean_longitudinal_polar_phonon_meV": 67}, "structure": {"cell": {"a": 8.645}, "sites": [["Li", "8e", 0.1791, 0.1791, 0.1791], ["Al", "6c", 0.25, 0.5, 0], ["Ge", "6d", 0.25, 0, 0.5], ["O", "24i", 0.0971, 0.3621, 0.6384], ["Br", "2a", 0, 0, 0]], "relaxed_in": "r²SCAN", "starting_structure": "a calculated one from the Materials Project"}, "ground_state": {"method": "r²SCAN", "program": "dft", "energy_above_hull_meV_per_atom": 2, "magnetic_order": "none"}, "notes_on_the_results": {"notes": ["ε∞ is 2.56 and ε₀ is 5.34, and 1/ε∞ − 1/ε₀, as a mean over directions, is 0.203. The longitudinal polar modes that screen most lie between 36 and 113 meV. One mean stands for them only roughly.", "Electrons, at Γ: the conductivity mass is 0.50, and α uses ⟨√m⟩² = 0.49. Summed over the polar modes, α is 2.14, and with a mean phonon of 67 meV the length √(ħ/2mω) is 10.8 Å. The polaron is bound by 147 meV, and its mass is 0.76.", "Holes, at M: the conductivity mass is 45, and α uses ⟨√m⟩² = 23, over 2 bands. Summed over the polar modes, α is 14.49, and with a mean phonon of 67 meV the length √(ħ/2mω) is 1.6 Å. The polaron is bound by 1680 meV, and its mass is 33000. The bands' mixing, which is left out, would make the polaron heavier. By direction and band, the masses run from about 6.4 to 89 or more, so one mass stands for them only roughly. The polaron's binding and mass count as no value, since so strongly coupled a carrier may well trap itself and hop, which a large polaron's model doesn't describe. The conductivity mass and the polaron's mass are unsure, since they depend on how the band is interpolated and averaged between the calculated directions.", "Each band within 0.12 eV of an edge is calculated out to 0.4 Å⁻¹ from it, and interpolated smoothly between the calculated directions. The conductivity mass is from the carriers' mean squared speed in those bands, by Boltzmann's weights. Their kT is set to two fifths of the phonons' energy, so that a parabolic band's current would be carried at that energy.", "For the coupling and the range of masses, a band is taken as a parabola in each direction, which understates α and the polaron's mass where it flattens further out. Where it doesn't reach the phonons' energy, the parabola is fitted where it comes nearest to that, and is rough. In the coupling, a split-off band counts by its Boltzmann factor at 300 K, or is left out if it's over 0.04 eV away and flat in some direction. A polaron's mass is the conductivity mass times the factor that Feynman's whole solution gives for the ellipsoid that best fits its band."]}, "run_times": {"this_property": ["r²SCAN DFPT Γ-point phonons, permittivity and Born charges with their ground state (46 atoms, 3×3×3 k-mesh, further k-points of its own for the field's response): 92 s on 16 vCPUs (AMD EPYC).", "r²SCAN single point with band energies, 2 runs (46 atoms, 3×3×3 k-mesh, bands at 49 k-points): 30 to 44 s each on 16 vCPUs (AMD EPYC).", "Together these used 44 vCPU-minutes."]}}